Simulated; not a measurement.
{"formula": "Hf2SnN", "space_group": "R3m", "property": "orbital make-up of the electronic states", "method": {"name": "r²SCAN, with Löwdin's projections of the states", "program": "our DFT code", "known_error": "In our tests on 61 crystals, our DFT code and VASP agreed within 0.05 eV on a centre and 1 point on a share nine times in ten, but another choice of orbitals often changes a share by 10 to 60% of itself, and typically moves a centre by 0.1 eV, or by 0.3 for an early metal's d and 0.7 for a metal's p."}, "notes": ["Our DFT code projects the states on free atoms' orbitals, made orthogonal by Löwdin's method, and our own script averages over energy, so counts and shares are approximate.", "A shell's centre is the mean energy of the middle 80% of its filled states, over all its element's atoms, and its marks are the means around their 10% and 90% points. Its count includes its share of the bonds, so a formally empty shell has one too.", "What a shell has below the lowest energy that is counted, as in the 2s bands of N, O and F, is left out, so its count can be short.", "Energies are from the Fermi level, and states are counted down to −12 eV, or −17 for Sn 5s. A shell may have gaps between its marks, so its centre is a mean and needn't be a level. Weight in a distant band can pull a mark far out, and the centre too.", "Densities of states are of both spins, and are converged to about 5%, except beside narrow peaks and in dips. Those at the Fermi level are averaged over about 0.1 eV, so beside a steep edge they take in its tail.", "The rest of the states lies in shells that aren't named, such as most elements' outer s, or in no orbital, as between the atoms. Most metals' empty p shells aren't projected on, so their neighbours' counts and shares take in part of that weight.", "These states are calculated without spin–orbit coupling, which would split Hf 5d and Sn 5p."], "structure": {"cell": {"a": 3.241, "c": 21.905}, "sites": [["Hf", "3a", 0, 0, 0], ["Hf", "3a", 0, 0, 0.2177], ["Sn", "3a", 0, 0, 0.4413], ["N", "3a", 0, 0, 0.6098]], "relaxed_in": "r²SCAN", "starting_structure": "a calculated one from the Alexandria database"}, "values": {"filled_shells": {"Hf 5d": {"electrons_per_atom": 2.9, "centre_eV": -3.42, "lower_mark_eV": -7.2, "upper_mark_eV": -0.7}, "Sn 5s": {"electrons_per_atom": 1.3, "centre_eV": -8.29, "lower_mark_eV": -11.1, "upper_mark_eV": -4.1}, "Sn 5p": {"electrons_per_atom": 2.7, "centre_eV": -3.96, "lower_mark_eV": -8.4, "upper_mark_eV": -1.6}, "N 2p": {"electrons_per_atom": 4.0, "centre_eV": -6.07, "lower_mark_eV": -7.2, "upper_mark_eV": -4.7}}, "states_at_the_fermi_level_per_eV_per_atom": 0.33, "mean_states_per_eV_per_atom_in_ranges_from_the_fermi_level": {"−1.5 to 0 eV": 0.32, "−0.3 to 0 eV": 0.31, "0 to 0.3 eV": 0.39, "0 to 1.5 eV": 0.55}, "shares_at_the_fermi_level_percent": {"Hf 5d": 68, "Sn 5p": 14, "N 2p": 9, "Sn 5s": 2, "the rest": 7}, "states_at_the_fermi_level_per_eV_per_atom_of_its_element": {"Hf 5d": 0.45, "Sn 5s": 0.03, "Sn 5p": 0.19, "N 2p": 0.12}}, "ground_state": {"method": "r²SCAN", "program": "our DFT code", "energy_above_hull_meV_per_atom": 70, "magnetic_order": "none"}, "notes_on_the_results": {"notes": ["Within 1.5 eV of the Fermi level the density of states, per eV and atom and averaged over about 0.1 eV, is highest (0.72) at the upper end of that range. Within 1.5 eV of the Fermi level it is lowest (0.25) at the lower end of that range."]}, "run_times": {"this_property": ["Our DFT code, r²SCAN single point with density of states (4 atoms, 13×13×13 k-mesh, 23×23×23 k-mesh for the density of states): 34 s on 16 vCPUs (AMD EPYC)."]}}